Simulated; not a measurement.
{"formula": "CsLiMnS2", "space_group": "I-4m2", "property": "band gap", "method": {"name": "HSE06, without phonons or spin–orbit coupling", "program": "dft", "known_error": "In our tests on eight chalcogenides of divalent manganese, HSE06 missed the measured gap by 0.3 eV on average, and was about 1 eV too narrow in the one oxide."}, "notes": ["Whether the gap is direct is judged in the zone of the magnetic cell, which is twice as large as the crystal's primitive cell and folds its bands.", "Excitations within a partly filled d shell can absorb light far below this gap.", "The remaining notes are on the crystal's structure and ground state.", "r²SCAN can choose the wrong magnetic order, or give one to a crystal that really has none."], "values": {"band_gap_eV": 3.46, "gap_type": "indirect", "least_direct_gap_eV": 3.93}, "structure": {"cell": {"a": 4.132, "c": 14.076}, "sites": [["Cs", "2a", 0, 0, 0], ["Li", "2c", 0, 0.5, 0.25], ["Mn", "2d", 0, 0.5, 0.75], ["S", "4e", 0, 0, 0.3405]], "relaxed_in": "r²SCAN", "starting_structure": "a calculated one from the Materials Project"}, "ground_state": {"method": "r²SCAN", "program": "dft", "energy_above_hull_meV_per_atom": 0, "band_gap_eV": 2.47, "magnetic_order": "antiferromagnetic"}, "run_times": {"this_property": ["HSE06 single point with band energies (10 atoms, 36 k-points, bands at 6 k-points, spin-polarised): 65 s on 16 vCPUs (Intel Xeon)."]}}